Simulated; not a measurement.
{"title": "On β-Si₃N₄(0001) with 6.0 F and 6.0 NH per nm², one Si atom takes 1 SCH₃ in exchange for the surface's halide", "sort": "ligand exchange", "process": "A model of a step in thermal atomic layer etching. Materials and reagents are varied systematically, so this pair needn't be a known or workable etch.", "surface": "β-Si₃N₄(0001) with 6.0 F and 6.0 NH per nm². The reacting atom is one of the top Si atoms, chosen for its bonds to F. It starts with 3 N and 1 F as neighbours, of which 1 F is terminal.", "notation": "Each energy is that of its equation's right side less the left, so it's negative where energy is released. What isn't in square brackets is a gas.", "series": [{"series": "On fluorides and fluorinated surfaces, a metal atom takes 1 SCH₃ in exchange for the surface's halide", "what_changes": "the surface", "here": "β-Si₃N₄(0001) with 6.0 F and 6.0 NH per nm²"}, {"series": "On β-Si₃N₄(0001) with 6.0 F and 6.0 NH per nm², one Si atom takes 1 of an anionic ligand in exchange for the surface's halide", "what_changes": "the ligand", "here": "SCH₃"}], "method": {"slab": "The slab was cut from the bulk crystal, with five atomic planes. Its lowest layers are held at the bulk's places, and their cut bonds are capped with H. Its top was annealed with the learned potential PET-MAD-S 1.6, and r²SCAN+rVV10 then chose among several forms. For this record DFT relaxed all but the 60 held atoms of the slab's 141 (Si₄₅N₆₀H₂₇F₉), in a periodic cell of 13.16 by 13.16 Å at 120° (1.50 nm²) that is 27.5 Å high.", "dft": "Plane-wave PAW DFT in our DFT code, with a cutoff of 570 eV (around which the plane waves fade out), the Γ point alone, Gaussian smearing of 0.02 eV and a dipole correction. Each gas is one molecule in a box, at the same cutoff. Structures were converged on r²SCAN+rVV10's own forces, to 0.03 eV/Å unless a doubt says otherwise, by our optimiser, in which a learned potential only chooses the next point. Each energy is then a single point with a search for lower electronic states, magnetic ones included. The values in HSE06-D3(BJ), rev-vdW-DF2, RPBE and ωB97M-V are such single points on r²SCAN+rVV10's structures, and not those methods' own minima or saddles. RPBE has no dispersion term, so can put a state that dispersion binds, as it does a large adsorbed molecule, far too high. VASP 6.6.1 repeated r²SCAN+rVV10's single points, with its own PAW datasets and a cutoff of 600 eV.", "search": "Each changed surface was searched with the potential PET-MAD-S 1.6, learned from r²SCAN without spin, with D3(BJ) added, in 144 relaxations from random starts, short hot dynamics, ligands placed anew and hops of anions. Only forms in which every ligand is whole and bonded to the reacting atom, and no other metal atom has moved by over 1.6 Å, were counted. None was counted in which a bridge between two other Si has opened. Molecules' shapes and spins were searched with the learned potential OrbMol-v2. DFT relaxed the lowest one or few of each, and its own lowest is given. A lower form may exist."}, "known_errors": ["This sort missed our check against the temperatures at which chlorosilanes and TiCl₄ begin to etch fluoride powders, which tests only an order. Over 17 cases, the energy of an atom's whole removal from one flat face in r²SCAN+rVV10 put 28 of 38 like pairs (74%) in the measured order, where the mark was 75% and chance gives 50%. Those cases rest on seven slabs, and no other ligand or sort of surface was tested.", "A search with twice the effort and another seed led DFT to a form of one of the changed surfaces over 0.1 eV lower in 11 of 46 repeated cases (by up to 1.33 eV). Those repeats were made without any deeper search. On halides, slabs with 1.5 to 2.1 times the atoms changed 12 cases' energies by 0.076 eV on average (2.1% of their mean size), and by at most 0.22. VASP, on the same structures and where it found the same total moments, changed 26 cases' energies by 0.035 eV on average (1.3% of their mean size), and by at most 0.18. A finer k-mesh changed 24 cases' energies by 0.007 eV on average (0.2% of their mean size), and by at most 0.08.", "With two or more ligands on the atom, one search alone can miss a far lower form. ", "Molecules and crystals passed our check of the changes between like cases, against measured or tabulated enthalpies, which include the vibrations that these energies lack. r²SCAN+rVV10's mean errors, with their shares of the enthalpies' mean size, were 0.17 eV (5%) for 19 sublimations of halides, 0.10 eV (9%) for 13 gaseous dimers and adducts, 0.31 eV (33%) for 9 gas reactions that each exchange two to four F for Cl (half of it from InF₃ alone) and 0.33 eV (35%) for 4 reactions that form gaseous acetylacetonates. In the first two groups its values mostly lie above the enthalpies. On r²SCAN+rVV10's structures the four shares were 4, 8, 50 and 52% in HSE06-D3(BJ); 11, 10, 39 and 46% in rev-vdW-DF2; 43, 42, 41 and 53% in RPBE; 4, 5, 35 and 24% in ωB97M-V.", "Energies are electronic ones, extrapolated to no smearing, with no zero-point, thermal or entropy terms and no spin–orbit coupling. They hold for this slab and coverage, and the slab's size wasn't varied for this case.", "These are differences between minima. No barrier was calculated, nor any decomposition of the ligands, and each gas is the one written molecule, though some would condense or form larger ones."], "values": [{"quantity": "energy to take up the last ligand from its acid", "definition": "[the starting surface] + CH₃SH → [the surface with 1 SCH₃ on its Si atom and 1 F fewer] + HF", "eV": {"r²SCAN+rVV10": 0.97, "HSE06-D3(BJ)": 0.73, "rev-vdW-DF2": 0.85, "RPBE": 1.17, "ωB97M-V": 0.91, "r²SCAN+rVV10 in VASP": 0.95}, "agreement": "The 4 methods with dispersion agree on the sign, and span 0.24 eV, or 25% of r²SCAN+rVV10's value. RPBE, without dispersion, has the same sign as r²SCAN+rVV10."}], "states": {"about": "All of these are r²SCAN+rVV10's, unless a key names another method. An atom's number is its place in the cell, and a bonded neighbour is any atom within about 1.3 times the sum of the covalent radii. A slab's gap and edges are those of the whole thin slab at its k-points, surface states and underside included, so they aren't the material's own. The dipole is the whole cell's, and is positive where its positive end is on top. Numbers differ from state to state. Positions are those of the reacting atom, its ligands and their bonded neighbours, or of the atoms around a vacancy, with the vacuum along +z.", "each": [{"state": "the starting surface", "formula": "Si₄₅N₆₀H₂₇F₉", "bonded_neighbours_Å": {"Si85": "F133 1.59, N99 1.69, N94 1.71, N79 1.72"}, "bonds_that_tie_it_to_the_surface_Å": {"Si85": [1.69, 1.71, 1.72]}, "bader_charges_e": {"Si85": 3.27}, "gap_eV": {"r²SCAN+rVV10": 4.66, "HSE06-D3(BJ)": 5.05}, "band_edges_from_the_vacuum_eV": {"r²SCAN+rVV10": {"highest_filled": -6.26, "lowest_empty": -1.6}, "HSE06-D3(BJ)": {"highest_filled": -6.92, "lowest_empty": -1.87}}, "dipole_e_Å": -0.94, "positions_Å": "N79 2.00 1.40 11.54; Si85 1.55 2.22 12.98; N94 2.19 3.80 13.13; N99 -0.14 2.35 12.94; F133 2.05 1.40 14.25"}, {"state": "the surface with 1 SCH₃ on its Si atom and 1 F fewer", "formula": "Si₄₅CH₃₀N₆₀SF₈", "other_starts_relaxed_by_dft_lie_higher_by_eV": [0.02], "bonded_neighbours_Å": {"Si85": "N99 1.70, N94 1.73, N79 1.74, S141 2.15"}, "bonds_that_tie_it_to_the_surface_Å": {"Si85": [1.7, 1.73, 1.74]}, "ligands'_bonds_to_metal_atoms_Å": ["SCH₃: S141–Si85 2.15"], "rise_from_its_starting_place_Å": 0.05, "bader_charges_e": {"Si85": 3.12, "S141": -0.76, "sum over the ligands": -0.7}, "gap_eV": {"r²SCAN+rVV10": 4.65, "HSE06-D3(BJ)": 5.04}, "band_edges_from_the_vacuum_eV": {"r²SCAN+rVV10": {"highest_filled": -6.01, "lowest_empty": -1.36}, "HSE06-D3(BJ)": {"highest_filled": -6.66, "lowest_empty": -1.62}}, "dipole_e_Å": -0.73, "positions_Å": "N79 1.98 1.38 11.56; Si85 1.53 2.19 13.04; N94 2.19 3.79 13.12; N99 -0.16 2.38 12.93; S141 2.05 1.19 14.86; C142 2.17 2.62 15.99; H143 1.29 3.25 15.91; H144 2.21 2.19 16.99; H145 3.06 3.21 15.81"}, {"state": "CH₃SH", "formula": "CH₄S", "bonded_neighbours_Å": {"H1": "S2 1.34"}, "bader_charges_e": {"H1": -0.06, "S2": 0.02}}, {"state": "HF", "formula": "HF", "bonded_neighbours_Å": {"H1": "F2 0.92"}, "bader_charges_e": {"H1": 0.72, "F2": -0.72}}]}, "notes_on_the_results": {"doubts": ["The crystal's own narrow channels run straight through the slab, to its held back. Its lowest empty level lies at its back."]}, "run_times": ["r²SCAN+rVV10 relaxation in our DFT code, with the learned potential PET-MAD choosing the steps, 3 runs (141 to 145 atoms): 78 to 164 s each on 16 vCPUs (AMD EPYC, Intel Xeon).", "r²SCAN+rVV10 single point in our DFT code, with a search for lower electronic states, 3 runs (141 to 145 atoms): 74 to 111 s each on 16 vCPUs (AMD EPYC, Intel Xeon).", "search for low forms with the learned potential PET-MAD and D3(BJ) (141 atoms): 2,377 s on 32 vCPUs (Intel Xeon).", "rev-vdW-DF2 single point in our DFT code, with a search for lower electronic states, 2 runs (141 to 145 atoms): 42 to 129 s each on 16 vCPUs (AMD EPYC, Intel Xeon).", "RPBE single point in our DFT code, with a search for lower electronic states, 2 runs (141 to 145 atoms): 34 to 89 s each on 16 vCPUs (AMD EPYC, Intel Xeon).", "HSE06-D3(BJ) single point in our DFT code, with a search for lower electronic states (141 atoms): 18 s on one H200.", "ωB97M-V single point in our DFT code, with a search for lower electronic states (141 atoms): 32 s on one H200.", "search for low forms with the learned potential PET-MAD and D3(BJ) (145 atoms): 2,099 s on 16 vCPUs (AMD EPYC).", "HSE06-D3(BJ) single point in our DFT code, with a search for lower electronic states (145 atoms): 346 s on 16 vCPUs (Intel Xeon 6975P-C).", "ωB97M-V single point in our DFT code, with a search for lower electronic states (145 atoms): 893 s on 16 vCPUs (Intel Xeon 6975P-C).", "search for a molecule's low forms with the learned potential OrbMol-v2, 2 runs (2 to 6 atoms): 11 to 16 s each on 8 vCPUs (AMD EPYC).", "r²SCAN+rVV10 relaxation of a molecule in our DFT code, with the learned potential OrbMol-v2 choosing the steps, 2 runs (2 to 6 atoms): 12 to 18 s each on 16 vCPUs (AMD EPYC).", "r²SCAN+rVV10 single point of a molecule in our DFT code, with a search for lower electronic states, 2 runs (2 to 6 atoms): 32 to 41 s each on 8 vCPUs (AMD EPYC).", "rev-vdW-DF2 single point of a molecule in our DFT code, with a search for lower electronic states, 2 runs (2 to 6 atoms): 18 to 25 s each on 8 vCPUs (AMD EPYC).", "RPBE single point of a molecule in our DFT code, with a search for lower electronic states, 2 runs (2 to 6 atoms): 9 to 13 s each on 8 vCPUs (AMD EPYC).", "HSE06-D3(BJ) single point of a molecule in our DFT code, with a search for lower electronic states, 2 runs (2 to 6 atoms): 19 to 25 s each on 8 vCPUs (AMD EPYC).", "ωB97M-V single point of a molecule in our DFT code, with a search for lower electronic states, 2 runs (2 to 6 atoms): 66 to 85 s each on 8 vCPUs (AMD EPYC)."]}